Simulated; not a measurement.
{"formula": "C3H3InO6", "space_group": "P6_3", "property": "point defect", "of": {"defect": "Zn on In's site"}, "method": {"name": "r²SCAN+rVV10 supercell at one k-point, searched from several starting structures in PBEsol, corrected for its size, and set against HSE06's band edges", "program": "VASP 6.6.1, with our DFT code for the band edges and the permittivity, and pydefect 0.10.1 for the correction", "known_error": "Twenty-four acceptors' levels were 0.26 eV from measured ones on average, and mostly too deep, and localised holes were up to 0.8 eV too deep; formation energies were 0.5 eV off for Schottky and Frenkel pairs, nearly all in halides, and a like calculation of neutral oxygen vacancies was 0.8 eV off."}, "notes": ["Charges from +3 to −1 were calculated, in a supercell of 156 atoms whose images lie 12.5 Å apart. There, at one mean-value k-point, away from Γ, VASP relaxed 16 defect structures with PBEsol, and then, with r²SCAN+rVV10, the best at each charge that the defect held. A relaxation stops, often at its first step in the second functional, once it is predicted to gain under 4 meV more in the first or 8 meV in the second, and that gain is counted. One that runs out of steps may have up to 50 meV left. The size correction (after Kumagai and Oba) uses a static permittivity of 4.6 to 5.0 by axis.", "The remaining notes are on the crystal's structure and ground state.", "The gap in r²SCAN+rVV10 is typically 20 to 30% too narrow, by our tests."], "caution": "Some of these results are doubtful; see the notes after them.", "values": {"host_band_gap_eV": 6.8, "stable_charges": [0, -1], "further_charges_may_be_stable": true, "transition_levels": [{"charges": "0/-1", "above_valence_band_eV": 2.24, "below_conduction_band_eV": 4.56, "kind": "hole localised at the defect"}], "formation_energy_with_fermi_level_at_valence_band_top_eV": {"0": 2.31, "-1": 4.55}, "formation_energy_with_fermi_level_in_mid_gap_eV": 1.15, "growth_for_these_energies": {"chemical_potentials_from_elements_at_0_K_eV": {"Zn": -1.89, "In": -1.72}, "in_equilibrium_with": ["the phases into which the crystal would decompose, in its place", "elemental C", "solid CO₂ from the Materials Project", "solid In(OH)₃ from the Materials Project", "solid ZnCO₃ from the Materials Project", "solid InO(OH) from the Materials Project"]}, "unpaired_electrons": {"0": 1, "-1": 0}}, "structure": {"cell": {"a": 12.521, "c": 6.734}, "sites": [["In", "6c", 0.0199, 0.3458, 0], ["H", "6c", -0.0148, 0.1419, 0.6744], ["H", "6c", 0.2039, 0.6971, 0.788], ["H", "6c", 0.2197, 0.5382, 0.268], ["C", "6c", 0.0802, 0.2182, 0.6601], ["C", "6c", 0.1251, 0.6066, 0.8239], ["C", "6c", 0.2243, 0.7639, 0.2827], ["O", "6c", 0.0196, 0.5775, 0.7601], ["O", "6c", 0.0477, 0.8485, 0.5531], ["O", "6c", 0.1124, 0.3187, 0.7478], ["O", "6c", 0.1469, 0.5374, 0.9313], ["O", "6c", 0.1555, 0.6815, 0.4043], ["O", "6c", 0.1736, 0.3647, 0.1812]], "relaxed_in": "r²SCAN+rVV10", "starting_structure": "a measured one from the Crystallography Open Database"}, "ground_state": {"method": "r²SCAN+rVV10", "program": "our DFT code", "energy_above_hull_meV_per_atom": 130, "magnetic_order": "none"}, "notes_on_the_results": {"notes": ["Aligned by the mean electrostatic potential, HSE06's valence-band top lies 0.78 eV below r²SCAN+rVV10's, and its conduction-band bottom 0.57 eV above r²SCAN+rVV10's, whose gap is 5.46 eV with the supercell's settings. Unless it is said below, a deep level stays put while those edges move, so its depth changes by that edge's shift.", "At the level (0/−1) the hole is localised on a single O (one with 1 C and 1 Zn neighbours). Its energy is taken from the orbital that it empties, in the distorted cell with that orbital filled, since r²SCAN would spread it out, and moves with the valence-band top from r²SCAN to HSE06. In our tests holes that spread this far over their neighbours came out 0.2 to 0.3 eV too deep in a cell of the usual size. It isn't known whether the defect can turn positive, since no starting structure put a second hole into the first one's distortion.", "At a charge of −1, it has 6 O at 2.05 to 2.14 Å, where In had 6 O at 2.15 to 2.19 Å. At a charge of 0 the defect has the localised hole. 42% of its orbital is on one O, with 28% in all on two more O, 15% on one H and 10% on one C nearby. The first O's bond to C, of 1.25 Å, shortens by 0.03 Å, and its bond to Zn, of 2.09 Å, lengthens by 1.38 Å. The angle between those two bonds closes from 133° to 103°.", "By these energies the crystal can't form from H₂ and O₂ at 1000 K and 1 bar (−0.71 eV for H and −1.10 eV for O), so, of the growths that its competing phases allow, the one that needs the least of those gases is taken, whether or not it is the best. These energies put the crystal 130 meV per atom above its competing phases of other formulas, so it is taken as level with them, which narrows the chemical potentials' range or fixes them.", "The following capture's numbers are only for information, and aren't settled, since the carrier is loosely trapped, and in GaN such a one's emission came out 0.8 eV too low. At a charge of 0 the defect can capture an electron from the conduction-band bottom, which frees 4.56 eV. The atoms then move, by 7.9 amu^½ Å in mass-weighted distance, and give 2.33 eV to phonons, so the emission peaks at 2.23 eV. Of that relaxation, 0.30 eV is the correction for the cell's size, mostly for the ions' polarisation beyond it. The motion and its forces are only those within the cell. By the forces that set off that motion, the phonons' mean energy is 144 meV, and so the Huang–Rhys factor is 16. That makes the band 1.36 eV wide at half its height in the cold, and 1.37 eV at 300 K. The two states' parabolas cross 0.53 eV up, which is the classical barrier to capture without light. Any error in HSE06's gap passes into these energies.", "These further numbers aren't settled. A state at a charge of +1 isn't counted, since this method can't put a further, loosely held hole on the same footing as the trapped first one. If it is counted, then by r²SCAN+rVV10's own states, at +1, 0 and −1, without the trapped one, (+1/0) lies 0.49 eV above the valence-band top.", "By this method a hole also traps itself in the perfect crystal, by 1.08 eV, so no more than the rest of its depth binds it to the defect.", "With the Fermi level less than 2.25 eV below the conduction-band bottom its energy is below zero, so it would form until it had pushed the Fermi level back. No growth is in equilibrium with so unstable a crystal. Its own atoms' chemical potentials are on average 0.13 eV higher than those that are used, and one element's may be many times that, which would shift the formation energies, but not the levels.", "Only the nearest neighbours are listed, so longer bonds may be left out. HSE06 often makes so wide a gap too narrow, by a few tenths of an eV or, in the widest, by over 2 eV, so levels may lie further from one edge or both than is given, and one just inside the true gap may be missed. The edges' error also passes into the formation energies of charged states, and of those with a shallow or localised carrier."]}, "run_times": {"this_property": ["Our DFT code, r²SCAN single point, 2 runs (78 atoms): 17 s (16 k-points) and 25 s (54 k-points) on 16 vCPUs.", "Our DFT code, r²SCAN single point with band energies, 3 runs (78 atoms): from 13 s (16 k-points, bands at 3 k-points) to 29 s (16 k-points, bands at 28 k-points) on 16 vCPUs (AMD EPYC), summing to 61 s.", "Our DFT code, HSE06 single point (78 atoms, 12 k-points): 3.9 min on 32 vCPUs (Intel Xeon).", "Our DFT code, r²SCAN DFPT Γ-point phonons, permittivity and Born charges with their ground state (78 atoms, 16 k-points, further k-points of its own for the field's response): 7.1 min on 16 vCPUs (AMD EPYC).", "pydefect, finite-size charge corrections, 25 runs: 2 to 8 s each on 4 vCPUs, summing to 79 s.", "Its runs, timed or not, include those on the perfect crystal, and any on an element, but not those behind its hull of competing phases."]}}